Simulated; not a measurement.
{"formula": "AgCuNi2F8", "space_group": "Cmmm", "property": "surface energy and work function", "of": {"face": "(1 1 0)", "terminations": ["2 F, with 2 Ni at 0.87 Å beneath it as cut", "2 F, with AgCu at 0.97 Å beneath it as cut"]}, "method": {"name": "r²SCAN on a slab", "program": "dft", "known_error": "In our r²SCAN tests on four faces of Fe and Ni, work functions were 0.25 to 1.0 eV too low, and Fe's mean surface energy matched measurement; other magnets' are untested."}, "notes": ["The surface stress is rough: in our test on one face of a metal, it went from 0.8 to 1.9 N/m with the mesh and the thickness.", "The moments are sizes, for each element's outermost atoms, however deep those lie. Each is within a sphere whose radius is about 0.4 of its atom's shortest bond, so a change in that bond at the face changes the value by that alone.", "The cut breaks 6.6 Ni–F (1.96 Å), 3.3 Ag–F (2.18 Å) and 3.3 Cu–F (2.10 Å) bonds per nm², for the two new faces together.", "The slab's two sides differ, so its energy and stress are their means, and any pair of numbers is in the order of the terminations.", "The slab's atoms weren't shaken in DFT, so any distortion that orders the orbitals at the face may have been missed. In our tests with a U on six faces whose ions have a choice of orbitals, shaking lowered two surface energies, by 12 and 23%.", "The slab is bare and stoichiometric. A learned potential (PET-OMat) chose its cut and starting positions, from which r²SCAN relaxed it, with its middle held. A reconstruction may have been missed, and no other thickness was tried.", "The remaining notes are on the crystal's structure and ground state.", "Without a U, r²SCAN can turn an insulating oxide or halide with moments into a metal.", "r²SCAN can give a metal moments that are too large, or that the real one lacks, and can choose the wrong order."], "caution": "Some of these results are doubtful; see the notes after them.", "structure": {"cell": {"a": 6.631, "b": 6.781, "c": 6.378}, "sites": [["Ag", "2a", 0, 0, 0], ["Cu", "2d", 0, 0, 0.5], ["Ni", "4l", 0, 0.5, 0.2597], ["F", "4i", 0, 0.322, 0], ["F", "4j", 0, 0.3091, 0.5], ["F", "8o", 0.2049, 0, 0.2861]], "relaxed_in": "r²SCAN", "starting_structure": "a calculated one from the Alexandria database", "slab": {"atoms": 36, "thickness_A": 14.2, "surface_cell": {"a": 4.74, "b": 6.38, "gamma": 90.0}}}, "values": {"mean_surface_energy_J_per_m2": 0.6, "work_function_eV": [7.39, 7.57], "mean_tensile_surface_stress_averaged_over_directions_N_per_m": 1.2, "outer_atoms_move_out_from_slab_middle_A": [{"F": {"least": -0.02, "greatest": 0.09}}, {"F": 0.09}], "moment_within_spheres_of_topmost_atoms_μB": [{"Ni": 1.66, "Ag": 0.39, "Cu": 0.89}, {"Ni": 1.67, "Ag": 0.42, "Cu": 0.71}], "their_moment_within_spheres_in_the_crystal_μB": [{"Ni": 1.64, "Ag": 0.37, "Cu": 0.89}, {"Ni": 1.64, "Ag": 0.37, "Cu": 0.89}]}, "ground_state": {"method": "r²SCAN", "program": "dft", "energy_above_hull_meV_per_atom": 38, "magnetic_order": "ferrimagnetic"}, "notes_on_the_results": {"notes": ["The slab was started in the crystal's magnetic order, and no other was tried, but the spins of some Ag atoms near a face turned over.", "In r²SCAN+U (U = 2.4 eV on Ni) the crystal is a metal. Here it's relaxed and cut without the U, which our slabs keep only for closed shells, or for magnets with a clear gap. The slab's d or f electrons may still have settled in other orbitals than the crystal's, which isn't checked directly.", "Another cut of this face gives 0.72 J/m².", "The remaining notes are on the crystal's structure and ground state.", "The ground state's Fermi level lies about 0.3 eV below a gap of about 0.3 eV, with 1 hole between them for every 12 atoms."]}, "run_times": {"this_property": ["The learned potential PET-OMat, first guess at the structure, which DFT may not use (12 atoms): 10 s on 4 vCPUs (AMD EPYC).", "The learned potential PET-OMat, screening and relaxations of candidate slabs, 3 runs (at most 96 atoms): from 2.5 min (1 face) to 6.0 min (13 faces) on 16 vCPUs (AMD EPYC), summing to 11 min.", "r²SCAN relaxation in a fixed cell, 4 runs (spin-polarised, cell with vacuum, 5 steps): from 1.8 min (48 atoms, 36 k-points) to 5.8 min (72 atoms, 24 k-points) on 16 vCPUs (Intel Xeon), summing to 13 min.", "r²SCAN single point, 8 runs (spin-polarised): from 97 s (12 atoms, 1,620 k-points) to 6.0 min (48 atoms, 72 k-points, cell with vacuum) on 16 vCPUs (Intel Xeon), summing to 28 min.", "Together these used 14 vCPU-hours.", "These runs were for 4 cuts of its faces together."]}}